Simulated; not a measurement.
{"formula": "AgPdCl6", "space_group": "C2/c", "property": "magnetic ordering temperature, exchange couplings and magnons", "method": {"name": "r²SCAN+rVV10 fit to collinear orders' energies, with a classical Monte Carlo", "program": "The DFT code and UppASD 6.0.2", "known_error": "Our tests had too few crystals with such spins to give its error."}, "notes": ["The couplings are from the energies of collinear orders, with the relaxed crystal held. 15 runs were made, in cells of up to 32 atoms. The k-meshes have 24 to 48 points.", "The Curie–Weiss temperature is much rougher than an ordering temperature, and can have the wrong sign where couplings compete.", "A coupling's neighbours are the number of such pairs that an atom of its first site has, on average.", "With the same couplings, quantum spins S would have mean-field and Curie–Weiss temperatures (S + 1)/S times as large as these classical ones.", "The remaining notes are on the crystal's structure and ground state.", "Without a U, the gap in r²SCAN+rVV10 of a compound with moments on an open d shell can be several times too narrow.", "r²SCAN+rVV10 can choose the wrong magnetic order, or give one to a crystal that really has none."], "caution": "Some of these results are doubtful; see the notes after them.", "structure": {"cell": {"a": 6.478, "b": 10.59, "c": 11.12, "beta": 93.81}, "sites": [["Ag", "4e", 0, 0.0012, 0.25], ["Pd", "4e", 0, 0.3354, 0.25], ["Cl", "8f", 0.1477, 0.1768, 0.3771], ["Cl", "8f", 0.1439, 0.4875, 0.3773], ["Cl", "8f", 0.2077, 0.1654, 0.8623]], "relaxed_in": "r²SCAN+rVV10", "starting_structure": "a guess, made by putting other elements into another crystal's structure, and relaxing or resizing it with learned potentials"}, "values": {"neel_temperature_K": null, "mean_field_temperature_K": 53, "curie_weiss_temperature_K": -46, "model_keeps_the_order": true, "magnon_bandwidth_meV": 29, "mean_spins_with_what_they_induce_μB": {"Ag": 1.0}, "chief_couplings": [{"pair": "Ag–Ag", "distance_Å": 6.21, "neighbours": 4, "spins": "parallel", "J_meV": 0.2}, {"pair": "Ag–Ag", "distance_Å": 8.17, "neighbours": 2, "spins": "opposed", "J_meV": -4.93}, {"pair": "Ag–Ag", "distance_Å": 8.2, "neighbours": 2, "spins": "opposed", "J_meV": -1.48}]}, "ground_state": {"method": "r²SCAN+rVV10", "program": "dft", "energy_above_hull_meV_per_atom": 0, "magnetic_order": "antiferromagnetic"}, "notes_on_the_results": {"notes": ["They are fitted to E = −Σ J e·e over pairs of unit vectors, so a positive J favours parallel spins. There are 6 couplings, out to 8.3 Å, which take in those of longer bonds. Of the couplings, 3 are too small to tell from none, and taken as none. The fit misses the energies by 0.17 meV per spin, where those energies span 14 meV per spin. So large a misfit could hide weak couplings that matter, so the results are rough. Divalent silver is like divalent copper, for which KCuF₃ came out over four times too warm, and it has hardly been tested here.", "All of one atom's couplings add up to: Ag +13.6 meV. In such a sum each counts as positive where it favours this order. In the model, parallel spins lie 13 meV per spin above this order, with the structure held.", "In the model this order is stable against every small turn, so no spiral, canting or other order lies lower.", "In a classical Monte Carlo (UppASD) it orders at 30 K, against 53 K in mean field. In one direction the order has next to no stiffness, so the Monte Carlo's figure depends much on the shape of the sample that was simulated, and isn't given as a value.", "The magnons are from linear spin-wave theory without anisotropy, and long waves travel at 24 km/s in the fastest direction and 2.8 in the slowest. But the long waves depend too much on distant couplings for that to be given as a value."]}, "run_times": {"this_property": ["r²SCAN+rVV10 single point, 15 runs (spin-polarised): from 7 s (16 atoms, 48 k-points) to 72 s (32 atoms, 24 k-points) on 16 vCPUs, summing to 8.4 min.", "UppASD, classical Heisenberg Monte Carlo temperature scan with the model's ground state and spin waves (2 spins and 8 couplings per cell, supercells of some thousands of spins): 16 s on 16 vCPUs (AMD EPYC).", "Together these used 2.3 vCPU-hours."]}}